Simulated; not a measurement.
{"step": "H2* → 2 H*", "covered_by": "CH3*, 12 in the cell, or 8.6 a nm²", "face": "Al₃Ta(110)", "about": "Part of a network of reactions for the thermal atomic layer deposition of Al3Ta on itself. The slab was cut from the crystal at rev-vdW-DF2's lattice (a = 3.846, c = 8.550 Å), and is 8.1 Å thick, with its lowest 57% of atoms held and Al outermost. In rev-vdW-DF2 it had the lowest surface energy of 23 endings of 9 low-index faces that aren't polar, each in its smallest cell, at chemical potentials midway between those of the film's equilibria with its two neighbouring solids. In rev-vdW-DF2's tests of this slab with Cl, CO and an adatom, a finer k-mesh than the energies' moved an energy of adsorption by up to 0.01 eV (0.7%), a wider cell (where the site was the same) by 0.01 eV (0.6%), and more held layers by 0.04 eV (2.3%), where the percentages are of those energies' mean size.", "method": "Plane-wave PAW DFT in our DFT code. rev-vdW-DF2 made the structures and vibrations, from starts that learned potentials proposed, and r²SCAN+rVV10, optB88-vdW and RPBE are single points on those structures. optB88-vdW is close kin to rev-vdW-DF2, so their agreement shows little. RPBE has no dispersion, so it binds large fragments too weakly, to the slab and to each other. A star marks what is adsorbed. Energies are electronic, with no zero-point energy unless they say so. PET-MAD ran with D3 dispersion. The slab is Al66Ta18, with its lowest 48 atoms held, in a cell of 1.40 nm² by 25 Å, with a dipole correction. Its k-mesh is 2×2 shifted for structures and 3×3 for energies, which are extrapolated from a Gaussian smearing of 0.2 eV. Each energy had a search for lower electronic states. rev-vdW-DF2's also tested for a magnet, and the other methods have spin only where it found one. In a bond or a structure the slab's atoms are marked (s) and the layer's (l), and z is from the slab's highest atom under the layer alone. Atoms count as bonded within 1.22 times the sum of their covalent radii plus 0.1 Å, and hollows of different stacking aren't told apart. Wavenumbers are with the slab held still, so by the reduced mass the stretch of a bond to one of its atoms is too low, by up to about half where that atom is much the lighter. The layer is held still too, so the stretch of a heavy atom's bond to one of its light atoms can be several times too low. The layer's copies are spectators, and whatever the equation names is added to them. Every structure has that same count, which stay whole on the slab but are arranged anew, and its energy is taken against the layer alone, as its own search arranged it, which needn't be the lowest way. What is added can squeeze the spectators into the rest of a small cell, which can cost more than on a wide face at this coverage. Only a metal atom that is added, bare or in a complex, may bond to spectators, and not if one of its ligands is their like. Any other bond to one counts as another species, and so as another step. Whether such a layer would form, or last at a process's temperature, isn't tested here. Each reactant and product is at its lowest found, in a cell of its own with the whole layer. But H2* was sought by landing the free molecule, so a lower form may lie behind a barrier. A path may pass through such a form, and the values still count from the given one.", "the_layer_alone_in_rev-vdW-DF2": {"copies_by_their_bonds": {"C to 1 Al": 9, "C to 1 Al and 1 Ta; H to 1 Ta": 3}}, "search": "The learned potential PET-MAD began 18 scans and 40 guesses with the bonds half made, tried tops in 128 further arrangements of the spectators, and refined the lowest. DFT tried 3 of its lowest paths, and a lower one may exist. Moves between sites, of the spectators too, are taken to be faster than the step.", "known_errors": ["Against 15 barriers of small molecules on Ru, Rh, Ir and NiAl, derived from measurements (three are those of functionals that match molecular beams, one of them RPBE), the mean absolute error was 0.41 eV (46% of the mean size) in rev-vdW-DF2, 0.50 (55%) in r²SCAN+rVV10, 0.35 (39%) in optB88-vdW and 0.16 (18%) in RPBE. On average rev-vdW-DF2 put the 7 from the gas 0.56 eV (77%) too low, the 5 splittings on the surface 0.29 eV (31%) too low and the 3 recombinations 0.28 eV (22%) too high. In rev-vdW-DF2, 29 differences between them of over 0.2 eV (0.87 on average) were 58% off, and 86% had the right sign. So rev-vdW-DF2 missed our pass mark (0.2 eV and 25%, with differences under 50% off and 85% right in sign). RPBE met it. Trends between faces are barely tested. No measured case had a halogen, a precursor or a large ligand, or was on Mo or a silicide.", "That check is of clean faces. Among spectators only two values were checked, water's binding among O on Ru and CO's barrier to burning among O on Rh (with 0.44 of a layer, against the measured 0.5), and the mean absolute error was 0.18 eV (20% of the mean size) in rev-vdW-DF2, 0.33 (37%) in r²SCAN+rVV10, 0.18 (21%) in optB88-vdW and 0.27 (30%) in RPBE. These are too few for a pass.", "A lower arrangement may exist. A fragment that is no step's reactant has seldom had such a start.", "Of 161 random states and tops on covered faces, a search twice as long from another seed found one lower by over 0.1 eV for 29 (18%), by 1.12 eV at most, and only a higher one for 25. It found one for 1 of the 2 that had none.", "In 14 random cases with no spin in the narrower cells, VASP's r²SCAN+rVV10 gave the saddles' heights over their two ends within 0.008 eV of this program's on average (1.0% of their mean size), and 0.04 eV at worst."], "outcome": "The top is a saddle that was converged on DFT's forces, with a negative curvature along its mode. DFT relaxations from its two sides gave the structures before and after it. Those could stop at 0.05 eV/Å, so either may be a shelf and no true minimum. The saddle's mode hardly changes the reacting H–H distance, so it's mainly another motion, such as a turn, a slide or an approach to the slab.", "top_above_the_reactants_eV": {"covered": {"rev-vdW-DF2": 0.69, "r²SCAN+rVV10": 0.7, "optB88-vdW": 0.66, "RPBE": 0.87, "range": "0.21 eV, 29% of their mean size (0.04 eV without RPBE)"}, "clean": {"rev-vdW-DF2": 1.0, "r²SCAN+rVV10": 1.01, "optB88-vdW": 1.03, "RPBE": 1.08}}, "top_above_the_free_molecule_eV": {"covered": {"rev-vdW-DF2": 0.63, "r²SCAN+rVV10": 0.65, "optB88-vdW": 0.58, "RPBE": 0.88, "range": "0.30 eV, 44% of their mean size (0.07 eV without RPBE)", "signs": "agree"}, "clean": {"rev-vdW-DF2": 0.94, "r²SCAN+rVV10": 0.95, "optB88-vdW": 0.96, "RPBE": 1.09}}, "top_above_the_products_eV": {"covered": {"rev-vdW-DF2": 1.72, "r²SCAN+rVV10": 1.86, "optB88-vdW": 1.68, "RPBE": 1.73, "range": "0.18 eV, 10% of their mean size (0.18 eV without RPBE)"}, "clean": {"rev-vdW-DF2": 0.82, "r²SCAN+rVV10": 0.85, "optB88-vdW": 0.86, "RPBE": 0.8}}, "reaction_energy_eV": {"covered": {"rev-vdW-DF2": -1.03, "r²SCAN+rVV10": -1.16, "optB88-vdW": -1.02, "RPBE": -0.86, "range": "0.30 eV, 29% of their mean size (0.14 eV without RPBE)", "signs": "agree"}, "clean": {"rev-vdW-DF2": 0.18, "r²SCAN+rVV10": 0.15, "optB88-vdW": 0.17, "RPBE": 0.28}}, "rise_of_the_top_from_the_clean_face_eV": {"rev-vdW-DF2": -0.31, "r²SCAN+rVV10": -0.3, "optB88-vdW": -0.38, "RPBE": -0.21, "range": "0.17 eV, 57% of their mean size (0.08 eV without RPBE)", "signs": "agree"}, "rates": {"about": "By transition-state theory, at kT/h over the highest in free energy of the top and the two sides, with no tunnelling, diffusion or count of equivalent paths. Where two fragments meet, a constant is per site, and is to be multiplied by both coverages. The adsorbate's atoms vibrate harmonically on a rigid slab, with imaginary modes and those under 50 cm⁻¹ raised to that, which understates the entropy of what is loosely bound. They leave out the layer's own vibrations and the entropy of its arrangements.", "°C": [200, 300, 400], "forward": {"rev-vdW-DF2_zero_point_change_to_the_top_eV": 0.04, "rev-vdW-DF2_prefactor_over_the_top_at_300_°C_per_s": "8.4e+10", "log10_rate_constant_per_s": {"rev-vdW-DF2": [3.2, 4.5, 5.4], "r²SCAN+rVV10": [3.2, 4.4, 5.3], "optB88-vdW": [3.5, 4.7, 5.6], "RPBE": [1.3, 2.9, 4.1], "range": [2.2, 1.8, 1.5], "range_without_RPBE": [0.3, 0.3, 0.3]}}, "backward": {"rev-vdW-DF2_zero_point_change_to_the_top_eV": 0.04, "rev-vdW-DF2_prefactor_over_the_top_at_300_°C_per_s": "9.2e+12", "log10_rate_constant_per_s": {"rev-vdW-DF2": [-5.9, -2.5, -0.2], "r²SCAN+rVV10": [-7.4, -3.8, -1.2], "optB88-vdW": [-5.5, -2.2, 0.1], "RPBE": [-6.0, -2.7, -0.3], "range": [1.9, 1.6, 1.3], "range_without_RPBE": [1.9, 1.6, 1.3]}}, "from_the_gas": {"about": "Of an ideal gas that is trapped at every collision, and then either leaves or takes this step, on 15 sites a nm². It assumes a free way to where the path begins, which may be a ready hole in the layer, so the real chance may be orders of magnitude lower.", "collisions_per_site_and_s_at_10_Pa": [57000.0, 52000.0, 48000.0], "log10_chance_per_collision_if_the_way_in_is_free": {"rev-vdW-DF2": [-8.5, -7.2, -6.3], "r²SCAN+rVV10": [-8.8, -7.4, -6.4], "optB88-vdW": [-8.1, -6.8, -5.9], "RPBE": [-11.3, -9.5, -8.2], "range": [3.2, 2.7, 2.3], "range_without_RPBE": [0.7, 0.6, 0.5]}}}, "in_rev-vdW-DF2": {"apart": {"H2*": "it lies clear of the slab", "H*": "H to 1 Ta"}, "along_the_path": {"before": {"eV_against_the_top_on_the_structures_mesh": -0.59, "parting_H1–H2_Å": 0.75, "bonded": "it lies clear of the slab"}, "top": {"eV_against_the_top_on_the_structures_mesh": 0.0, "parting_H1–H2_Å": 0.77, "bonded": "no bond to the slab"}, "after": {"eV_against_the_top_on_the_structures_mesh": -1.4, "parting_H1–H2_Å": 2.05, "bonded": "H to 2 Al and 1 Ta; H to 1 Al and 1 Ta"}}, "at_the_top": {"bonds_to_the_slab_Å": "none, and the nearest contact is 2.45 Å", "own_bonds_Å": {"H1–H2": 0.77}, "bader_charge_e": "not given, as its basins were doubtful", "work_function_eV": {"the_layer_alone": 4.65, "with_it": 4.74}, "wavenumbers_cm-1": "382i 166 426 486 597 3886", "to_the_nearest_spectators_Å": ["H1–H(l) 1.79", "H1–H(l) 2.02", "H1–H(l) 2.22"], "structure_Å": "H1 0.00 0.00 1.50; H2 -0.34 -0.26 0.86; H(l) 1.44 0.76 2.24; H(l) 0.93 -1.59 2.33; H(l) -0.95 1.69 2.58"}}, "notes": ["The two faces' tops are bound in unlike ways, so their difference includes a change of path."], "doubts": ["Some of these results are doubtful; see the notes after them."], "notes_on_the_results": {"doubts": ["In rev-vdW-DF2 1 of 5 starts of H* didn't stay as they were. The lowest of those moved an atom of the surface by 2.4 Å, 0.63 eV below the given state, which may be short-lived."]}, "run_times": ["a search for a fragment's layers with the learned potential PET-MAD (172 atoms): 5,309 s on 16 vCPUs (AMD EPYC).", "anneals by molecular dynamics, and relaxations with a learned potential, and not DFT (132 atoms): 122 s on one shared H100.", "relaxations with a learned potential, and not DFT (132 atoms): 1 s on one shared H100.", "rev-vdW-DF2 relaxation of a slab in our DFT code, 5 runs (132 atoms): 141 to 228 s each on 16 vCPUs (AMD EPYC, Intel Xeon).", "rev-vdW-DF2 single point on a slab in our DFT code, with a search for lower electronic states, 3 runs (132 to 134 atoms): 26 to 332 s each on 16 vCPUs (AMD EPYC).", "a search for a fragment's poses with the learned potential PET-MAD (86 atoms): 102 s on 16 vCPUs (AMD EPYC).", "a search for a step's saddles with the learned potential PET-MAD, 2 runs (86 to 134 atoms): 998 to 3,667 s each on 16 vCPUs (AMD EPYC, Intel Xeon).", "a search for a fragment's poses among spectators with the learned potential PET-MAD (134 atoms): 506 s on 16 vCPUs (AMD EPYC).", "rev-vdW-DF2 search for a saddle and its ends in our DFT code, with the learned potential PET-MAD choosing the steps (134 atoms): 1,314 s on 16 vCPUs (AMD EPYC).", "r²SCAN+rVV10 single point on a slab in our DFT code, with a search for lower electronic states, 2 runs (132 to 134 atoms): 181 to 309 s each on 16 vCPUs (AMD EPYC, Intel Xeon).", "optB88-vdW single point on a slab in our DFT code, with a search for lower electronic states, 2 runs (132 to 134 atoms): 86 to 94 s each on 16 vCPUs (AMD EPYC, Intel Xeon).", "RPBE single point on a slab in our DFT code, with a search for lower electronic states, 2 runs (132 to 134 atoms): 50 to 79 s each on 16 vCPUs (AMD EPYC).", "rev-vdW-DF2 force constants of an adsorbate by finite differences in our DFT code (134 atoms): 316 s on 16 vCPUs (Intel Xeon)."]}